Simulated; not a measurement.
{"series": "The resistance of the Σ3 (112)[1-10] symmetric tilt boundary in cubic conductors", "what_changes": "the conductor, and with it any crystal structure and the boundary's lowest form, such as which element lies on its plane", "about": "These values are gathered from the members' own records, and the series may have further members that aren't given here. A pair of members is compared in the methods that have both. The methods disagree on it if two put it in opposite orders, each by more than any stated margin, and it's otherwise too close to tell if one is within that margin. Signs are counted likewise. A percentage is null where the mean size is within the margin. Agreement between methods doesn't show that they're right.", "quantities": [{"quantity": "the specific resistance at 300 K, in fΩ m²", "methods_and_checks": [{"for": ["Cu (fcc)", "Ag (fcc)", "Al (fcc)", "Mo (bcc), where it's the coherent twin", "Nb (bcc), where it's the coherent twin", "Rh (fcc)"], "about": "Landauer transmission from plane-wave DFT, in r²SCAN, PBEsol and LAK (the meta-GGA of Lebeda, Aschebrock and Kümmel), across one flat, ordered boundary that r²SCAN relaxed from potentials' proposals. The resistance leaves out the perfect crystals' ballistic one. This method missed its lab check. As a share of what measured polycrystals show for each boundary crossed, which is itself uncertain by up to twofold, the median resistance of clean coincidence boundaries was about 90% in Al, 20% in Cu and 20% in Ni. Against less certain measurements it was about 50% in Au and 80% in Mo. Aluminium's coherent twin resisted 9 times as much as in its one measurement, in each of two programs. Earlier studies by this method missed too, as real boundaries in bulk metals resisted more than the calculated ones."}, {"for": ["Al3Sc (L12)", "CoSi2 (fluorite)", "NiAl (CsCl type)", "NiSi2 (fluorite)", "RhAl (CsCl type)", "RuAl (CsCl type)", "TiC (rock salt)", "TiN (rock salt)", "ZrN (rock salt)"], "about": "Landauer transmission from plane-wave DFT, in r²SCAN, PBEsol and LAK (the meta-GGA of Lebeda, Aschebrock and Kümmel), across one flat, ordered boundary that r²SCAN relaxed from potentials' proposals. The resistance leaves out the perfect crystals' ballistic one. We found no usable measurement of the resistance of a boundary or fault in such a compound. On elemental metals' clean boundaries this method missed its lab check, as in earlier studies, since real polycrystals resisted up to several times as much."}, {"for": ["Au (fcc)", "Ir (fcc)", "Ta (bcc), where it's the coherent twin", "W (bcc), where it's the coherent twin"], "about": "Landauer transmission from plane-wave DFT, in r²SCAN, PBEsol, LAK (the meta-GGA of Lebeda, Aschebrock and Kümmel) and PBEsol+SOC (with spin–orbit coupling), across one flat, ordered boundary that r²SCAN relaxed from potentials' proposals. The resistance leaves out the perfect crystals' ballistic one. This method missed its lab check. As a share of what measured polycrystals show for each boundary crossed, which is itself uncertain by up to twofold, the median resistance of clean coincidence boundaries was about 90% in Al, 20% in Cu and 20% in Ni. Against less certain measurements it was about 50% in Au and 80% in Mo. Aluminium's coherent twin resisted 9 times as much as in its one measurement, in each of two programs. Earlier studies by this method missed too, as real boundaries in bulk metals resisted more than the calculated ones."}, {"for": ["Co (fcc)", "Ni (fcc)"], "about": "The resistance leaves out the perfect crystals' ballistic one. In a magnet each spin's resistance is found alone, and the two are combined in parallel. This method missed its lab check. As a share of what measured polycrystals show for each boundary crossed, which is itself uncertain by up to twofold, the median resistance of clean coincidence boundaries was about 90% in Al, 20% in Cu and 20% in Ni. Against less certain measurements it was about 50% in Au and 80% in Mo. Aluminium's coherent twin resisted 9 times as much as in its one measurement, in each of two programs. Earlier studies by this method missed too, as real boundaries in bulk metals resisted more than the calculated ones."}, {"for": ["CoAl (CsCl type)"], "about": "The resistance leaves out the perfect crystals' ballistic one. We found no usable measurement of the resistance of a boundary or fault in such a compound. On elemental metals' clean boundaries this method missed its lab check, as in earlier studies, since real polycrystals resisted up to several times as much."}, {"for": ["HfN (rock salt)", "IrAl (CsCl type)", "TaC (rock salt)"], "about": "Landauer transmission from plane-wave DFT, in r²SCAN, PBEsol, LAK (the meta-GGA of Lebeda, Aschebrock and Kümmel) and PBEsol+SOC (with spin–orbit coupling), across one flat, ordered boundary that r²SCAN relaxed from potentials' proposals. The resistance leaves out the perfect crystals' ballistic one. We found no usable measurement of the resistance of a boundary or fault in such a compound. On elemental metals' clean boundaries this method missed its lab check, as in earlier studies, since real polycrystals resisted up to several times as much."}, {"for": ["Pd (fcc)", "V (bcc), where it's the coherent twin"], "about": "The resistance leaves out the perfect crystals' ballistic one. This method missed its lab check. As a share of what measured polycrystals show for each boundary crossed, which is itself uncertain by up to twofold, the median resistance of clean coincidence boundaries was about 90% in Al, 20% in Cu and 20% in Ni. Against less certain measurements it was about 50% in Au and 80% in Mo. Aluminium's coherent twin resisted 9 times as much as in its one measurement, in each of two programs. Earlier studies by this method missed too, as real boundaries in bulk metals resisted more than the calculated ones."}, {"for": ["Pt (fcc)"], "about": "The resistance leaves out the perfect crystals' ballistic one. This method missed its lab check. As a share of what measured polycrystals show for each boundary crossed, which is itself uncertain by up to twofold, the median resistance of clean coincidence boundaries was about 90% in Al, 20% in Cu and 20% in Ni. Against less certain measurements it was about 50% in Au and 80% in Mo. Aluminium's coherent twin resisted 9 times as much as in its one measurement, in each of two programs. Earlier studies by this method missed too, as real boundaries in bulk metals resisted more than the calculated ones."}], "members": [{"member": "Cu (fcc)", "r²SCAN": 0.105, "PBEsol": 0.104, "LAK": 0.109}, {"member": "Ag (fcc)", "note": "Few or none of the search's random starts led straight to this form, so a lower one may well exist. A lower candidate was set aside, since its grains had distorted to their middles or its relaxation hadn't ended.", "r²SCAN": 0.0929, "PBEsol": 0.102, "LAK": 0.0901}, {"member": "Al (fcc)", "r²SCAN": 0.341, "PBEsol": 0.297, "LAK": 0.353}, {"member": "Al3Sc (L12)", "note": "In the transmission's longer slab r²SCAN leaves a force of 0.10 eV/Å on a relaxed atom.", "r²SCAN": 1.78, "PBEsol": 1.73, "LAK": 1.77}, {"member": "Au (fcc)", "r²SCAN": 0.195, "PBEsol": 0.205, "LAK": 0.186, "PBEsol+SOC": 0.226}, {"member": "Co (fcc)"}, {"member": "CoAl (CsCl type)"}, {"member": "CoSi2 (fluorite)", "r²SCAN": 1.73, "PBEsol": 1.63, "LAK": 1.83}, {"member": "HfN (rock salt)", "r²SCAN": 2.2, "PBEsol": 2.13, "LAK": 2.21, "PBEsol+SOC": 2.13}, {"member": "Ir (fcc)", "r²SCAN": 0.578, "PBEsol": 0.567, "LAK": 0.607, "PBEsol+SOC": 0.606}, {"member": "IrAl (CsCl type)", "note": "In the transmission's longer slab r²SCAN leaves a force of 0.11 eV/Å on a relaxed atom.", "r²SCAN": 2.77, "PBEsol": 2.6, "LAK": 3.23, "PBEsol+SOC": 2.99}, {"member": "Mo (bcc), where it's the coherent twin", "note": "In the transmission's longer slab r²SCAN leaves a force of 0.11 eV/Å on a relaxed atom.", "r²SCAN": 0.653, "PBEsol": 0.641, "LAK": 0.667}, {"member": "Nb (bcc), where it's the coherent twin", "r²SCAN": 0.351, "PBEsol": 0.344, "LAK": 0.358}, {"member": "Ni (fcc)"}, {"member": "NiAl (CsCl type)", "r²SCAN": 0.29, "PBEsol": 0.28, "LAK": 0.305}, {"member": "NiSi2 (fluorite)", "r²SCAN": 2.03, "PBEsol": 1.8, "LAK": 2.19}, {"member": "Pd (fcc)"}, {"member": "Pt (fcc)"}, {"member": "Rh (fcc)", "r²SCAN": 0.368, "PBEsol": 0.386, "LAK": 0.348}, {"member": "RhAl (CsCl type)", "r²SCAN": 1.87, "PBEsol": 1.86, "LAK": 1.91}, {"member": "RuAl (CsCl type)", "r²SCAN": 0.655, "PBEsol": 0.622, "LAK": 0.698}, {"member": "Ta (bcc), where it's the coherent twin", "r²SCAN": 0.356, "PBEsol": 0.346, "LAK": 0.371, "PBEsol+SOC": 0.356}, {"member": "TaC (rock salt)", "note": "In the transmission's longer slab r²SCAN leaves a force of 0.27 eV/Å on a relaxed atom.", "r²SCAN": 1.57, "PBEsol": 1.56, "LAK": 1.53, "PBEsol+SOC": 1.55}, {"member": "TiC (rock salt)", "r²SCAN": 29.9, "PBEsol": 24.5, "LAK": 31.0}, {"member": "TiN (rock salt)", "r²SCAN": 1.27, "PBEsol": 1.27, "LAK": 1.28}, {"member": "V (bcc), where it's the coherent twin"}, {"member": "W (bcc), where it's the coherent twin", "note": "In the transmission's longer slab r²SCAN leaves a force of 0.10 eV/Å on a relaxed atom.", "r²SCAN": 0.989, "PBEsol": 0.96, "LAK": 1.1, "PBEsol+SOC": 1.19}, {"member": "ZrN (rock salt)", "r²SCAN": 1.51, "PBEsol": 1.47, "LAK": 1.55}]}]}